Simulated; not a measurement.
{"formula": "CaNbRh", "space_group": "P4/nmm", "property": "relaxed structure and formation energy", "method": {"name": "r²SCAN+rVV10", "program": "dft", "known_error": "On layered crystals in our tests, it missed measured formation enthalpies by 0.08 eV per atom and volumes by 1.9% on average. Its competing phases and elements may have used any of our builds. Put on one zero, their energies agreed within 0.13 meV per atom in nine of ten, but about one magnetic run in fifty ended in another state."}, "notes": ["A learned potential took the relaxation's first steps, and DFT finished it. No distortion of lower symmetry was looked for, except any that an order of spins or orbitals brings, so the crystal may be unstable against one.", "The hull is built from a list of measured and predicted phases of these elements, in the same method. Most of those were relaxed by a learned potential and then loosely by DFT, which in a few left the potential's cell as it was.", "In our tests the cohesive energies of 22 transition metals missed by 0.4 eV per atom on average, and a compound carries its elements' errors in proportion.", "The states at the Fermi level are averaged over about 0.1 eV.", "The formation energy is relative to fcc Ca, bcc Nb and fcc Rh.", "Our list of phases has no other structure of this formula, so none was compared."], "values": {"formation_energy_eV_per_atom": -0.302, "energy_above_hull_meV_per_atom": 44, "cohesive_energy_eV_per_atom": 5.24, "band_gap_eV": 0.0, "states_at_fermi_level_per_eV_per_atom": 0.53, "unenhanced_sommerfeld_coefficient_mJ_per_K2_per_mol_of_atoms": 1.26, "density_g_per_cm3": 6.17, "volume_Å3_per_atom": 21.17, "magnetic_order": "none", "dimensions_of_bonding": 2, "is_polar": false, "nearest_neighbours_Å": {"Nb–Rh": 2.67, "Ca–Rh": 3.07}, "neighbours": {"Ca": "4 Rh at 3.07 Å and 4 Ca at 3.21 Å", "Nb": "5 Rh (4 at 2.67 and 1 at 3.26 Å) and 8 Nb (4 at 2.93 and 4 at 3.21 Å)", "Rh": "5 Nb (4 at 2.67 and 1 at 3.26 Å), 4 Ca at 3.07 Å and 4 Rh at 3.21 Å"}, "shortest_distances_of_other_pairs_Å": {"Ca–Nb": 3.47}, "lowest_mixture_of_other_formulas": [{"formula": "Nb2Rh", "space_group": "P4_2/mnm", "share_of_atoms": 0.48, "formation_energy_eV_per_atom": -0.363, "structure_is_from": "Alexandria"}, {"formula": "Ca5Rh2", "space_group": "C2/c", "share_of_atoms": 0.467, "formation_energy_eV_per_atom": -0.304, "structure_is_from": "Alexandria"}, {"formula": "NbRh3", "space_group": "P6_3/mmc", "share_of_atoms": 0.053, "formation_energy_eV_per_atom": -0.584, "structure_is_from": "the Materials Project"}], "energy_above_that_mixture_meV_per_atom": 44}, "structure": {"origin_choice": 2, "cell": {"a": 3.21, "c": 12.331}, "sites": [["Ca", "2c", 0.25, 0.25, 0.1438], ["Nb", "2c", 0.25, 0.25, 0.4249], ["Rh", "2c", 0.25, 0.25, 0.6889]], "relaxed_in": "r²SCAN+rVV10", "before_relaxation": {"source": "a calculated one from the Open Quantum Materials Database", "space_group": "P4/nmm", "origin_choice": 2, "cell": {"a": 3.237, "c": 12.336}, "sites": [["Ca", "2c", 0.25, 0.25, 0.1423], ["Nb", "2c", 0.25, 0.25, 0.4254], ["Rh", "2c", 0.25, 0.25, 0.6906]]}}, "notes_on_the_results": {"notes": ["The strongest bonds, judged by their lengths, form layers, and the shortest contact between those is Ca–Ca at 4.21 Å.", "No lower state came from starting with parallel or opposed spins."]}, "run_times": {"relaxation_and_ground_state": ["The learned potential PET-MAD, first guess at the structure, which DFT may not use (6 atoms): 15 s on 4 vCPUs (AMD EPYC).", "r²SCAN+rVV10 single point, 8 runs: from 7 s (6 atoms, 256 k-points, light settings) to 26 s (12 atoms, 128 k-points, spin-polarised, light settings) on 4 vCPUs, summing to 2.0 min.", "r²SCAN+rVV10 single point, 2 runs (12 atoms, 128 k-points, spin-polarised, light settings): 11 to 12 s each on 16 vCPUs (AMD EPYC).", "r²SCAN+rVV10 relaxation (6 atoms, 288 k-points, 7 steps): 19 s on 4 vCPUs (Intel Xeon).", "r²SCAN+rVV10 relaxation (6 atoms, 676 k-points, 6 steps): 10 s on 16 vCPUs (AMD EPYC).", "r²SCAN+rVV10 single point with band energies (6 atoms, 392 k-points, bands at 168 k-points): 8 s on 16 vCPUs (Intel Xeon).", "Together these used 21 vCPU-minutes."]}}